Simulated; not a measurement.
{"formula": "FeCu4Au5", "space_group": "P4/mmm", "property": "magnetic ground state among collinear orders", "method": {"name": "r²SCAN", "program": "dft", "known_error": "On metals of V to Ni other than oxides and halides in our tests, it told rightly whether a magnet has a net moment or is an antiferromagnet in 82 of 96, made strong magnets' net moments 14% too large on average, and gave moments to 13 of 22 that have no magnetic order. Its competing phases and elements may have used any of our builds. Put on one zero, their energies agreed within 0.13 meV per atom in nine of ten, but about one magnetic run in fifty ended in another state."}, "notes": ["The moments are spins alone, and a site's is that within a sphere whose radius is about 0.4 of its atom's shortest bond.", "The values with spin–orbit coupling rest on a further run, with no atom moved and the spins started along c. All the others leave it out.", "r²SCAN puts the magnetic metals Cr, Fe and Co too low in energy beside many of their compounds, so one that has been made can seem unstable, most of all where that element is among its competing phases.", "Plain r²SCAN's moments in the antiferromagnetic metals that we tested were about right where the measured ones are large, but 1 to 2 μB too high where those are about 2 μB or less. Plain r²SCAN also gives moments, small or large, to many metals that have no magnetic order."], "caution": "Some of these results are doubtful; see the notes after them.", "structure": {"cell": {"a": 2.833, "c": 18.24}, "sites": [["Fe", "1a", 0, 0, 0], ["Cu", "2g", 0, 0, 0.203], ["Cu", "2g", 0, 0, 0.4009], ["Au", "1d", 0.5, 0.5, 0.5], ["Au", "2h", 0.5, 0.5, 0.103], ["Au", "2h", 0.5, 0.5, 0.3018]], "relaxed_in": "r²SCAN", "starting_structure": "a calculated one from the Alexandria database"}, "values": {"magnetic_order": "antiferromagnetic", "kind_of_order_is_decided_in_this_method": true, "net_moment_μB_per_formula_unit": 0.0, "site_moments_μB": {"Fe": [3.25, -3.25]}, "with_spin_orbit": {"sizes_of_spin_moments_μB": {"Fe": 3.26}}, "without_it_on_the_same_k_points": {"sizes_of_spin_moments_μB": {"Fe": 3.26}}, "list_of_orders": [{"order": "parallel spins", "energy_meV_per_magnetic_atom": 0}, {"order": "spins opposed in none of the Fe–Fe pairs at 2.83 Å and half at 18.24 Å", "energy_meV_per_magnetic_atom": 1.1}, {"order": "the ground state's order (spins opposed in none of the Fe–Fe pairs at 2.83 Å and all at 18.24 Å)", "energy_meV_per_magnetic_atom": 26}, {"order": "spins opposed in 1/4 of the Fe–Fe pairs at 2.83 Å and all at 18.24 Å", "energy_meV_per_magnetic_atom": 72}, {"order": "spins opposed in all of the Fe–Fe pairs at 2.83 Å and all at 18.24 Å", "energy_meV_per_magnetic_atom": 293}]}, "ground_state": {"method": "r²SCAN", "program": "dft", "energy_above_hull_meV_per_atom": 28}, "notes_on_the_results": {"notes": ["By their coarse meshes of k-points, the list's energies can be several meV off.", "Spins are parallel out to 18.14 Å, and opposed in all of the Fe–Fe pairs at 18.24 Å and in all at 18.46 Å. The spins form alternating (001) layers, 18.2 Å apart.", "This is the lowest state found from ten collinear starts. The list's distances and energies, per Fe, are from rougher runs with fewer k-points, on the structure relaxed from parallel spins. With the full k-points, and relaxed only where that promised a gain, this state lies 6.2 meV per Fe below parallel spins. Relaxing this order promised next to no gain, so its structure is the one to which the parallel start relaxed. The list leaves out further states, from +139 up."]}}